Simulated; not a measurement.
{"formula": "Ni2PdO4", "space_group": "Cmmm", "property": "magnetic ordering temperature, exchange couplings and magnons", "method": {"name": "r²SCAN linear response, with a classical Monte Carlo", "program": "The DFT code and UppASD 6.0.2"}, "notes": ["These values belong to the calculated collinear order, which may well not be the real one, and another order would have others.", "The spins are turned slightly, with all the electrons free to relax, and the energy is mapped on E = −Σ J e·e over pairs of unit vectors, so a positive J favours parallel spins.", "The magnons are from linear spin-wave theory without anisotropy.", "The response leaves out the U with which the crystal was relaxed.", "The Curie–Weiss temperature is much rougher than an ordering temperature, and can have the wrong sign where couplings compete.", "A coupling's neighbours are the number of such pairs that an atom of its first site has, on average.", "With the same couplings, quantum spins S would have mean-field and Curie–Weiss temperatures (S + 1)/S times as large as these classical ones.", "The remaining notes are on the crystal's structure and ground state.", "In our tests on oxides of divalent Mn or Ni, the gap in r²SCAN with a U was mostly too narrow, by up to 1.8 eV.", "r²SCAN+U can choose the wrong magnetic order, or give one to a crystal that really has none."], "structure": {"cell": {"a": 5.885, "b": 8.462, "c": 2.998}, "sites": [["Ni", "4e", 0.25, 0.25, 0], ["Pd", "2c", 0.5, 0, 0.5], ["O", "4g", 0.2756, 0, 0], ["O", "4j", 0, 0.2643, 0.5]], "relaxed_in": "r²SCAN+U (U = 2.4 eV on Ni)", "starting_structure": "a calculated one from the Alexandria database"}, "values": {"neel_temperature_K": 334, "mean_field_temperature_K": 454, "curie_weiss_temperature_K": -443, "model_keeps_the_order": true, "magnon_bandwidth_meV": 137, "fastest_magnon_speed_km_per_s": 49, "mean_spins_with_what_they_induce_μB": {"Ni": 1.87}, "chief_couplings": [{"pair": "Ni–Ni", "distance_Å": 2.94, "neighbours": 2, "spins": "opposed", "J_meV": 2.2}, {"pair": "Ni–Ni", "distance_Å": 3.0, "neighbours": 2, "spins": "parallel", "J_meV": 2.5}, {"pair": "Ni–Ni", "distance_Å": 4.2, "neighbours": 4, "spins": "opposed", "J_meV": -20.7}, {"pair": "Ni–Ni", "distance_Å": 4.23, "neighbours": 2, "spins": "opposed", "J_meV": -18.5}, {"pair": "Ni–Ni", "distance_Å": 5.96, "neighbours": 4, "spins": "parallel", "J_meV": -1.0}, {"pair": "Ni–Ni", "distance_Å": 5.96, "neighbours": 4, "spins": "parallel", "J_meV": 0.0}]}, "ground_state": {"method": "r²SCAN+U", "program": "dft", "energy_above_hull_meV_per_atom": 13, "magnetic_order": "antiferromagnetic"}, "notes_on_the_results": {"notes": ["In this calculation it is an insulator.", "All of one atom's couplings add up to: Ni +117 meV. In such a sum each counts as positive where it favours this order. The model fades them out between 7 and 14 Å, and each sum is of the faded ones, though the chief couplings are given whole. In the model, parallel spins lie 116 meV per spin above this order, with the structure held.", "In the model this order is stable against every small turn, so no spiral, canting or other order lies lower.", "The response is on a k-mesh of 250 points, with a smearing of 0.05 eV.", "For Cr, Mn, Fe and Ni, r²SCAN's couplings are usually too strong (judging by Alaei et al., arXiv:2504.15764). Classical spins order too low, which partly hides that in the temperature."]}, "run_times": {"this_property": ["r²SCAN single point (7 atoms, 224 k-points, spin-polarised, light settings): 9 s on 4 vCPUs (AMD EPYC).", "r²SCAN single point with exchange couplings (7 atoms, 250 k-points, spin-polarised): 3.0 min on 4 vCPUs (Intel Xeon).", "UppASD, classical Heisenberg Monte Carlo temperature scan with the model's ground state and spin waves (2 spins and 310 couplings per cell, supercells of some thousands of spins): 2.1 min on 2 vCPUs (AMD EPYC).", "Together these used 17 vCPU-minutes."]}}